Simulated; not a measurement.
{"formula": "LaMnCo2", "space_group": "R-3m", "property": "magnetic moments under pressure", "method": {"name": "r²SCAN, from cells of slightly less and more volume with the shape and atoms relaxed, at 0 K", "program": "dft", "known_error": "In our tests of r²SCAN on three strongly magnetic metals, the net moment's fall with pressure was within 12% of the measured one in two of them, but three times too small in YFe₂, and in 29 crystals whose d ln m/d ln V was 1 or more, another meta-GGA found no magnetic order in half, and typically differed by a factor of two in the rest."}, "notes": ["The remaining notes are on the crystal's structure and ground state.", "r²SCAN puts the magnetic metals Cr, Fe and Co too low in energy beside many of their compounds, so one that has been made can seem unstable, most of all where that element is among its competing phases.", "r²SCAN can give a metal moments that are too large, or that the real one lacks, and can choose the wrong order."], "caution": "Some of these results are doubtful; see the notes after them.", "values": {"log_moment_slope_with_log_volume": 0.82, "hydrostatic_bulk_modulus_GPa": 67.6}, "structure": {"cell": {"a": 4.254, "c": 15.083}, "sites": [["La", "3a", 0, 0, 0], ["Mn", "3b", 0, 0, 0.5], ["Co", "6c", 0, 0, 0.1818]], "relaxed_in": "r²SCAN", "starting_structure": "a calculated one from the Alexandria database"}, "ground_state": {"method": "r²SCAN", "program": "dft", "energy_above_hull_meV_per_atom": 219, "magnetic_order": "antiferromagnetic"}, "notes_on_the_results": {"notes": ["With 2% less and more volume (steps of 0.02 in ln V), and the shape and atoms relaxed, in the same magnetic order, the pressure changes by +1.41 and −1.30 GPa, which is a bulk modulus of 67.6 GPa. Each 1% of volume changes a by 0.27% and c by 0.46%.", "The integral of the spin density's size, which is 1.96 μB per atom, changes by −1.64% when squeezed and by +1.62% when stretched, so d ln m/d ln V is 0.82.", "Its elastic constants didn't settle whether the structure is mechanically stable, and these results are for it with its symmetry kept."]}, "run_times": {"this_property": ["r²SCAN relaxation in a fixed cell, 5 runs (8 atoms, 722 k-points, spin-polarised): from 15 s (1 step) to 28 s (3 steps) on 16 vCPUs (Intel Xeon), summing to 1.9 min."]}}